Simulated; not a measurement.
{"formula": "EuS", "space_group": "Fm-3m", "property": "relaxed structure and ground state", "method": {"name": "revPBE", "program": "dft", "in_general": "The crystal is relaxed with density functional theory in a plane-wave PAW code, using revPBE, a GGA functional, with spin. DFT starts from a learned potential's guess (PET-MAD or PET-OMat) where that lies near the starting structure, and from the starting structure too where the guess goes far. A few collinear magnetic orders are tried wherever a moment survives, and the relaxation keeps the starting symmetry unless such an order lowers it. All this is at 0 K, for perfectly ordered crystals, without zero-point energy, spin–orbit coupling, a Hubbard U or long-range dispersion forces.", "caveats": ["The ground state's runs didn't search the filling of the open d or f shell, so a state of lower energy, perhaps with a gap, may have been missed."]}, "notes": ["Eu's 4f electrons are in the valence. Functionals often place such levels poorly, and we haven't tested revPBE on them."], "values": {"volume_Å3_per_atom": 25.96, "density_g_per_cm3": 5.88, "formation_energy_eV_per_atom": -2.097, "band_gap_eV": 0.0, "magnetic_order": "ferromagnetic", "net_spin_moment_μB_per_formula_unit": 7.0, "largest_atomic_spin_moment_μB": 6.76}, "structure": {"cell": {"a": 5.922}, "sites": [["Eu", "4a", 0, 0, 0], ["S", "4b", 0.5, 0.5, 0.5]], "relaxed_in": "revPBE", "starting_structure": "a measured one from the Crystallography Open Database", "before_relaxation": {"space_group": "Fm-3m", "cell": {"a": 5.969}, "sites": [["Eu", "4a", 0, 0, 0], ["S", "4b", 0.5, 0.5, 0.5]]}}, "measured": ["Measured at an unlisted temperature: a = 5.969 Å (Nowacki, Zeitschrift für Kristallographie, 1938; COD 8104348). Cells that old were often given in kX units, and so may be 0.2% too short. The relaxed volume is 2.3% smaller."], "notes_on_the_results": {"notes": ["Relaxed EuS: space group Fm-3m, 2 atoms in the primitive cell, 25.96 Å³ per atom, 5.88 g/cm³", "Neighbours: Eu has 6 S at 2.96 Å [EuS₆ octahedron]. S has 6 Eu at 2.96 Å.", "Formation energy: −2.097 eV per atom, from bcc Eu (space group Im-3m, antiferromagnetic in revPBE) and orthorhombic S₈ (space group Fddd).", "Magnetism: ferromagnetic, with a net moment of 7.00 μB per formula unit (μ₀M = 1.570 T). The pairs that S bridges at over 140° are Eu–S–Eu at 5.92 Å (180°). The moments within atomic spheres, whose radii are about 0.4 of each atom's shortest bond and so grow with it, are Eu 6.76, S −0.07 μB.", "This is the lowest state found from five collinear starts. On the structure relaxed from parallel spins, rougher runs with fewer k-points give the states these energies in meV per Eu, by the share of Eu–Eu pairs that are opposed: parallel, 0; 1/4 at 4.19 Å and half at 5.92 Å, +17.3; 2/3 at 4.19 Å and none at 5.92 Å, +29; half at 4.19 Å and all at 5.92 Å, +34. With each relaxed and with the full k-points, the best other state of short period lies 29 meV per Eu higher. An order that turns over less often, as with two layers up and two down, or unevenly, as with one spin in four, lies closer to parallel spins, at +17.0 meV per Eu with the full k-points, but isn't counted as the best other state. The list leaves out further states, from +35 up.", "Band gap (revPBE): none, so it is a metal. The density of states at the Fermi level, averaged over about 0.1 eV, is 0.41 per eV per atom. Its spin polarisation is 88%, in favour of the majority spin. It isn't a half-metal: the minority spin has a gap of 2.57 eV, but the Fermi level lies 0.07 eV above it."]}, "run_times": {"this_calculation": ["revPBE single point, 6 runs (spin-polarised): from 3 s (2 atoms, 6×6×6 k-mesh) to 30 s (8 atoms, 256 k-points, light settings) on 4 vCPUs (Intel Xeon), summing to 91 s.", "revPBE single point (8 atoms, 1,024 k-points, spin-polarised): 84 s on 16 vCPUs (Intel Xeon).", "revPBE relaxation, 2 runs (2 atoms, spin-polarised): 32 s (12×12×12 k-mesh, 5 steps) and 51 s (16×16×16 k-mesh, 4 steps) on 4 vCPUs (Intel Xeon).", "revPBE relaxation (4 atoms, 1,936 k-points, spin-polarised, 4 steps): 1.9 min on 16 vCPUs (Intel Xeon).", "revPBE single point with band energies, 2 runs (2 atoms, 16×16×16 k-mesh, spin-polarised): 6 s (bands at 5 k-points) and 22 s (bands at 145 k-points) on 4 vCPUs (Intel Xeon).", "Together these used 67 vCPU-minutes."]}}